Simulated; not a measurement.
{"formula": "WRu3", "space_group": "P-6m2", "property": "electron–phonon coupling and superconductivity", "method": {"name": "Harmonic phonons and their coupling to the electrons by linear response in PBEsol, with spin–orbit coupling, and then the isotropic Eliashberg equations, with an assumed μ* of 0.13, the conventional value (arXiv:cond-mat/9604124), which we take at the phonons' root mean square energy", "program": "dft", "known_error": "In our tests on 11 heavy superconductors it gave 0.4 to 3.4 times the measured transition temperatures, and typically 0.8 times."}, "notes": ["The mesh of phonons stands for a supercell 14 Å wide. The electrons' smearing of 0.4 eV, with which the phonons were calculated, can hide a weak charge-density wave.", "Our own script gets the gap at 0 K, which is Δ and not 2Δ, from the isotropic transition by Mitrović's fit, the coherence length from that gap, and the penetration depth from λ and the plasma energy, as means over directions for a crystal without defects.", "It's in PBEsol since the DFT code's linear response in r²SCAN doesn't take spin–orbit coupling."], "caution": "Some of these results are doubtful; see the notes after them.", "values": {"electron_phonon_coupling_lambda": 0.74, "lambda_by_the_element_that_moves": {"W": 0.23, "Ru": 0.51}, "three_lowest_branches_share_of_lambda_percent": 36, "most_strongly_coupled_share_of_the_zone_that_gives_half_of_lambda_percent": 44, "superconducting_temperature_K": 6.6, "superconducting_temperature_at_other_mu_star_K": {"0.10": 8.7, "0.16": 4.8}, "superconducting_temperature_anisotropic_K": 6.8, "superconducting_temperature_by_mcmillans_formula_K": 6.9, "superconducting_temperature_by_allen_and_dynes_formula_K": 7.2, "superconducting_gap_meV": 1.0, "gap_spread_percent": 27, "london_penetration_depth_nm": 38, "coherence_length_nm": 56, "sommerfeld_coefficient_with_phonon_enhancement_mJ_per_K2_per_mol_of_formula_units": 18, "states_of_both_spins_at_fermi_level_per_eV_per_atom": 1.06, "plasma_energy_eV": 6.8, "root_mean_square_fermi_speed_1e6_m_per_s": 0.48, "coupling_weighted_logarithmic_mean_phonon_energy_meV": 19, "coupling_weighted_root_mean_square_phonon_energy_meV": 21, "lambda_times_mean_square_phonon_energy_meV2": 320, "phonon_energy_below_which_half_of_lambda_lies_meV": 20, "highest_phonon_energy_meV": 31}, "structure": {"cell": {"a": 2.737, "c": 8.707}, "sites": [["W", "1a", 0, 0, 0], ["Ru", "1b", 0, 0, 0.5], ["Ru", "2h", "1/3", "2/3", 0.2563]], "relaxed_in": "r²SCAN", "starting_structure": "an ordered model of a disordered alloy, made by putting other elements into a structure from the Materials Project or the Crystallography Open Database and relaxing it with the learned potential PET-OMat"}, "ground_state": {"method": "r²SCAN", "program": "dft", "energy_above_hull_meV_per_atom": 131, "magnetic_order": "none"}, "notes_on_the_results": {"notes": ["The values aren't for the structure given, but for the one to which it relaxes again in PBEsol without spin–orbit coupling, where its volume is 1.2% smaller.", "The density of states is averaged over much less than 0.1 eV, and a mean over that range differs from it.", "The anisotropic transition temperature is from equations that let the gap vary over the Fermi surface, and follow the density of states away from the Fermi level. At a quarter of that temperature, the middle 90% of the states at the Fermi level have gaps of 0.90 to 1.19 meV, a spread of 27% of their mean.", "With an eighth of the points on the mesh for the Fermi surface, λ comes out 4% lower, and the transition 0.6 K lower. The full mesh's density of states is within 3% of the converged one. The phonons' own mesh wasn't refined. The phonons were calculated directly at only some of the wavevectors that would double the primitive cell, so an instability there could be missed. They are only interpolated at q = (0.5, 0, 0) and q = (0.5, 0, 0.5) in the reciprocal axes of the cell that is given.", "The remaining notes are on the crystal's structure and ground state.", "The crystal lies 131 meV per atom above another structure of this formula, one from the Materials Project in space group P6_3/mmc."]}, "run_times": {"this_property": ["PBEsol single point (4 atoms, 243 k-points): 4 s on 4 vCPUs (AMD EPYC).", "PBEsol relaxation, 2 runs (4 atoms): 10 s (980 k-points, 7 steps) and 30 s (4,608 k-points, 5 steps) on 4 vCPUs (AMD EPYC).", "PBEsol+SOC DFPT electron–phonon coupling with its ground state, Boltzmann resistivity and Eliashberg equations (4 atoms, 400 k-points, 50-point q-mesh, 10,800-point fine k- and q-mesh): 1.8 h on 60 vCPUs (Intel Xeon).", "Together these used 108 vCPU-hours."]}}